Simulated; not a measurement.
{"formula": "Na2MgGeCl6", "space_group": "R3", "property": "refractive index and optical absorption", "method": {"name": "r²SCAN by independent particles, moved to HSE06's gap, without excitons, local fields, phonons or spin–orbit coupling", "program": "dft", "known_error": "In our tests on 54 crystals with direct gaps over 1.2 eV, it missed the refractive index measured below the gap by 3% on average, while Abbe numbers were about a quarter too high, and absorption near the edge was often only half the measured."}, "notes": ["The onsets rest on HSE06's gap, which is too narrow in such halides, and leave out excitons, which lower a real edge and so take back part of that error. In our tests on five, that gap lay from 1.5 eV under the measured edge of absorption to 0.3 above it.", "Coordinates of k are in the reciprocal axes of the conventional cell.", "The remaining notes are on the crystal's structure and ground state.", "The gap of a halide in r²SCAN is typically 25 to 35% too narrow, by our tests."], "structure": {"cell": {"a": 6.76, "c": 18.026}, "sites": [["Na", "3a", 0, 0, 0], ["Na", "3a", 0, 0, 0.4933], ["Mg", "3a", 0, 0, 0.6981], ["Ge", "3a", 0, 0, 0.2011], ["Cl", "9b", 0.0035, 0.3749, 0.4351], ["Cl", "9b", 0.0524, 0.6991, 0.2738]], "relaxed_in": "r²SCAN", "starting_structure": "a calculated one from the Alexandria database"}, "values": {"refractive_index_at_long_wavelengths": 1.83, "electronic_permittivity": 3.35, "refractive_index_at_589_nm": 1.88, "birefringence_at_long_wavelengths": 0.004, "birefringence_at_589_nm": 0.003, "abbe_number": 23, "onset_of_direct_absorption_at_1_per_μm_eV": 4.84, "onset_above_band_gap_eV": 0.15, "onset_of_direct_absorption_at_10_per_μm_eV": 4.88, "direct_absorption_at_589_nm_per_μm": 0, "efficiency_of_an_ideal_solar_cell_0.5_μm_thick_by_direct_absorption_percent": 0.0}, "ground_state": {"method": "r²SCAN", "program": "dft", "energy_above_hull_meV_per_atom": 50, "magnetic_order": "none"}, "notes_on_the_results": {"notes": ["Every transition is moved up by 0.60 eV, which makes the least direct gap 4.84 eV, as in HSE06. The band gap in HSE06 is 4.69 eV, and without phonons nothing is absorbed between the two.", "The transition across r²SCAN's least direct gap, at the zone-boundary point k = (0, 0, 1.5), is allowed: its Kane energy 2|p|²/m is 1.48 eV, as a mean over polarisations (0.00 across c and 4.4 along c).", "Up to 12 eV, the mean ε₂, smoothed by 0.1 eV, has peaks of 5.7 at 5.4 eV, 4.7 at 7.0 eV and 4.9 at 10.8 eV."]}, "run_times": {"this_property": ["HSE06 single point with band energies (10 atoms, 25 k-points, bands at 4 k-points): 15 s on 16 vCPUs (Intel Xeon).", "r²SCAN single point with independent-particle optics (10 atoms, 4×4×4 k-mesh, 87 bands, k·p interpolation between the k-points): 21 s on 4 vCPUs (AMD EPYC).", "r²SCAN single point with independent-particle optics (10 atoms, 4×4×4 k-mesh, 1 k-point for the optics, 23 empty bands): 20 s on 4 vCPUs (Intel Xeon).", "Together these used 6.7 vCPU-minutes."]}}